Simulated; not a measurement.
{"formula": "Ba4In3Ge", "space_group": "Pmm2", "property": "relaxed structure and formation energy", "method": {"name": "r²SCAN", "program": "dft", "known_error": "On alloys and other crystals with few anions or none in our tests, it missed measured formation enthalpies by 0.05 eV per atom and volumes by 1.5% on average. Its competing phases and elements may have used any of our builds. Put on one zero, their energies agreed within 0.13 meV per atom in nine of ten, but about one magnetic run in fifty ended in another state."}, "notes": ["A learned potential took the relaxation's first steps, and DFT finished it. No distortion of lower symmetry was looked for, except any that an order of spins or orbitals brings, so the crystal may be unstable against one.", "The hull is built from a list of measured and predicted phases of these elements, in the same method. Most of those were relaxed by a learned potential and then loosely by DFT, which in a few left the potential's cell as it was.", "A label such as Ba1 counts that element's sites, in the structure's order.", "The formation energy is relative to bcc Ba, tetragonal In and diamond Ge.", "Our list of phases has no other structure of this formula, so none was compared."], "caution": "Some of these results are doubtful; see the notes after them.", "structure": {"cell": {"a": 4.8, "b": 5.036, "c": 13.116}, "sites": [["Ba", "1a", 0, 0, 0], ["Ba", "1b", 0, 0.5, 0.4916], ["Ba", "1c", 0.5, 0, 0.262], ["Ba", "1d", 0.5, 0.5, 0.7894], ["In", "1a", 0, 0, 0.7062], ["In", "1b", 0, 0.5, 0.1956], ["In", "1c", 0.5, 0, 0.5698], ["Ge", "1d", 0.5, 0.5, 0.0664]], "relaxed_in": "r²SCAN", "before_relaxation": {"source": "a calculated one from the Alexandria database", "space_group": "Pmm2", "cell": {"a": 4.813, "b": 5.068, "c": 13.127}, "sites": [["Ba", "1a", 0, 0, 0], ["Ba", "1b", 0, 0.5, 0.4906], ["Ba", "1c", 0.5, 0, 0.2665], ["Ba", "1d", 0.5, 0.5, 0.7914], ["In", "1a", 0, 0, 0.7069], ["In", "1b", 0, 0.5, 0.1966], ["In", "1c", 0.5, 0, 0.5704], ["Ge", "1d", 0.5, 0.5, 0.067]]}}, "values": {"formation_energy_eV_per_atom": -0.595, "energy_above_hull_meV_per_atom": 36, "cohesive_energy_eV_per_atom": 3.0, "band_gap_eV": 0.0, "states_at_fermi_level_per_eV_per_atom": 0.21, "unenhanced_sommerfeld_coefficient_mJ_per_K2_per_mol_of_atoms": 0.5, "density_g_per_cm3": 5.06, "volume_Å3_per_atom": 39.64, "magnetic_order": "antiferromagnetic", "kind_of_order_is_decided_in_this_method": true, "net_moment_μB_per_formula_unit": 0.0, "dimensions_of_bonding": 3, "is_polar": true, "nearest_neighbours_Å": {"In–Ge": 2.94, "In–In": 2.99, "Ba–Ge": 3.59, "Ba–In": 3.59}, "neighbours": {"Ba1": "4 Ge at 3.59 Å, 3 In (2 at 3.59 and 1 at 3.85 Å) and 6 Ba (2 at 4.19 and 4 at 4.44 Å)", "Ba2": "7 In (4 at 3.63, 2 at 3.78 and 1 at 3.88 Å) and 6 Ba (2 at 4.58 and 4 at 4.60 Å)", "Ba3": "5 In (4 at 3.59 and 1 at 4.04 Å), 2 Ge at 3.60 Å and 6 Ba (2 at 4.19 and 4 at 4.60 Å)", "Ba4": "1 Ge at 3.63 Å, 6 In (4 at 3.65 and 2 at 3.83 Å) and 4 Ba at 4.44 Å", "In1 and In3": "2 In at 2.99 Å (107° apart) and 7 Ba at 3.63 to 4.04 Å", "In2": "2 Ge at 2.94 Å (110° apart) and 7 Ba (6 at 3.59 and 1 at 3.88 Å)", "Ge": "2 In at 2.94 Å (110° apart) and 7 Ba (4 at 3.59, 2 at 3.60 and 1 at 3.63 Å)"}, "lowest_mixture_of_other_formulas": [{"formula": "Ba2Ge", "space_group": "Pnma", "share_of_atoms": 0.375, "formation_energy_eV_per_atom": -0.64, "structure_is_from": "the Materials Project"}, {"formula": "BaIn2", "space_group": "Imma", "share_of_atoms": 0.375, "formation_energy_eV_per_atom": -0.655, "structure_is_from": "the Materials Project"}, {"formula": "BaIn", "space_group": "Cmcm", "share_of_atoms": 0.25, "formation_energy_eV_per_atom": -0.579, "structure_is_from": "the Materials Project"}], "energy_above_that_mixture_meV_per_atom": 36}, "notes_on_the_results": {"notes": ["The states at the Fermi level are averaged over about 0.1 eV. Its bands overlap so little that this average may be what gives it most of them, so they and the Sommerfeld coefficient are only rough.", "Only some starts reach its moments, and DFT often gives such a metal moments that the real one lacks, so this one's may not be real.", "In its magnetic order, a distortion shifts atoms by up to 0.01 Å, which is averaged out in the structure that is given.", "Any gap is under 0.05 eV, as the valence and conduction bands touch or nearly do."]}, "run_times": {"relaxation_and_ground_state": ["The learned potential PET-MAD, first guess at the structure, which DFT may not use (8 atoms): 13 s on 4 vCPUs (AMD EPYC).", "r²SCAN single point, 8 runs (8 atoms): from 14 s (100 k-points, light settings) to 45 s (100 k-points, spin-polarised, light settings) on 4 vCPUs (AMD EPYC), summing to 4.4 min.", "r²SCAN single point, 5 runs (16 atoms, spin-polarised, light settings): from 15 s to 24 s (both of those: 60 k-points) on 16 vCPUs (AMD EPYC), summing to 96 s.", "r²SCAN relaxation, 7 runs: from 16 s (8 atoms, 120 k-points, 6 steps) to 70 s (8 atoms, 288 k-points, spin-polarised, 5 steps) on 16 vCPUs (AMD EPYC), summing to 5.1 min.", "r²SCAN single point with band energies, 3 runs (16 atoms, 144 k-points, spin-polarised): from 76 s (bands at 11 k-points) to 2.4 min (bands at 127 k-points) on 16 vCPUs (AMD EPYC), summing to 5.3 min.", "Together these used 3.5 vCPU-hours."]}}